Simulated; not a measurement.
{"formula": "Ba2LaSbO6", "space_group": "R-3", "property": "point defect", "of": {"defect": "O vacancy"}, "method": {"name": "r²SCAN supercell at one k-point, searched from several starting structures in PBEsol, corrected for its size, and set against HSE06's band edges", "program": "VASP 6.6.1, with our DFT code for the band edges and the permittivity, and pydefect 0.10.1 for the correction", "known_error": "Seven anion vacancies' levels were 0.6 eV from measured ones on average; formation energies were 0.5 eV off for Schottky and Frenkel pairs, nearly all in halides, and a like calculation of neutral oxygen vacancies was 0.8 eV off."}, "notes": ["Charges from +2 to −2 were calculated, in a supercell of 60 atoms whose images lie 10.5 Å apart. There, at one mean-value k-point, away from Γ, VASP relaxed 13 defect structures with PBEsol, and then, with r²SCAN, the best at each charge that the defect held. A relaxation stops, often at its first step in the second functional, once it is predicted to gain under 4 meV more in the first or 8 meV in the second, and that gain is counted. One that runs out of steps may have up to 50 meV left. The size correction (after Kumagai and Oba) uses a static permittivity of 20 to 27 by axis.", "The remaining notes are on the crystal's structure and ground state.", "The gap in r²SCAN is typically 20 to 30% too narrow, by our tests."], "caution": "Some of these results are doubtful; see the notes after them.", "structure": {"cell": {"a": 6.14, "c": 14.852}, "sites": [["Ba", "6c", 0, 0, 0.2517], ["La", "3a", 0, 0, 0], ["Sb", "3b", 0, 0, 0.5], ["O", "18f", 0.031, 0.4669, 0.2441]], "relaxed_in": "r²SCAN", "starting_structure": "a calculated one from the Materials Project"}, "values": {"host_band_gap_eV": 5.85, "stable_charges": [2, 0], "further_charges_may_be_stable": true, "transition_levels": [{"charges": "+2/0", "above_valence_band_eV": 2.93, "below_conduction_band_eV": 2.93}], "formation_energy_with_fermi_level_at_valence_band_top_eV": {"+2": -4.36, "+1": -1.38, "0": 1.49}, "formation_energy_with_fermi_level_in_mid_gap_eV": 1.49, "growth_for_these_energies": {"favours_the_defect": "most", "chemical_potentials_from_elements_at_0_K_eV": {"O": -3.23}, "in_equilibrium_with": ["solid BaO from the Materials Project", "solid BaLa₂O₄ from the Materials Project", "solid Ba₃Sb₄O from the Materials Project"]}, "opposite_growth": {"chemical_potentials_from_elements_at_0_K_eV": {"O": -1.1}, "in_equilibrium_with": ["O₂ gas at 1000 K and 1 bar"], "adds_to_formation_energy_eV": 2.13}, "capture_of_a_carrier": {"charge_before": 1, "captures": "electron", "zero_phonon_line_eV": 2.98, "relaxation_energy_eV": 1.27, "mean_phonon_energy_meV": 52, "huang_rhys_factor": 24.2, "classical_barrier_to_nonradiative_capture_eV": 0.58, "emission_peak_if_radiative_eV": 1.71, "emission_width_at_300_K_eV": 0.69}}, "ground_state": {"method": "r²SCAN", "program": "our DFT code", "energy_above_hull_meV_per_atom": 0, "magnetic_order": "none"}, "notes_on_the_results": {"notes": ["Aligned by the mean electrostatic potential, HSE06's valence-band top lies 0.77 eV below r²SCAN's, and its conduction-band bottom 0.24 eV above r²SCAN's, whose gap is 4.85 eV with the supercell's settings. These values leave out spin–orbit coupling, which hardly changes the ground state's gap. Unless it is said below, a deep level stays put while those edges move, so its depth changes by that edge's shift.", "The level (+2/0) takes more than one electron at once, but there the charge +1 lies 0.06 eV higher, so near that a negative U isn't shown.", "At a charge of +2, its nearest Sb (at first 2.00 Å away) moves about 0.05 Å outwards, and its nearest La (at first 2.37 Å away) moves about 0.05 Å outwards. At a charge of 0, its nearest Sb (at first 2.00 Å away) moves about 0.2 Å inwards, and its nearest La (at first 2.37 Å away) moves by under 0.05 Å on average. At a charge of −2, its nearest Sb (at first 2.00 Å away) moves about 0.2 Å inwards, and its nearest La (at first 2.37 Å away) moves about 0.2 Å inwards.", "At a charge of +1 the defect can capture an electron from the conduction-band bottom, which frees 2.98 eV. The atoms then move, by 3.6 amu^½ Å in mass-weighted distance, and give 1.27 eV to phonons, so the emission peaks at 1.71 eV. Of that relaxation, 0.39 eV is the correction for the cell's size, mostly for the ions' polarisation beyond it. The motion and its forces are only those within the cell. By the forces that set off that motion, the phonons' mean energy is 52 meV, and so the Huang–Rhys factor is 24. That makes the band 0.61 eV wide at half its height in the cold, and 0.69 eV at 300 K. The two states' parabolas cross 0.58 eV up, which is the classical barrier to capture without light. Any error in HSE06's gap passes into these energies. This capture is at the level (+1/0), 2.87 eV above the valence-band top and 2.98 eV below the conduction-band bottom. That isn't among the levels above, since the state at a charge of +1 misses being stable by 0.06 eV where it comes nearest. In that state, with one unpaired electron and 83% of the atoms' spin on one Sb and four O, its nearest Sb (at first 2.00 Å away) moves by under 0.05 Å on average, and its nearest La (at first 2.37 Å away) moves about 0.05 Å outwards. Stiff modes rule the phonons' mean energy, so the Huang–Rhys factor is a lower bound. The electron is taken from its band's edge, though by this method it first traps itself in this crystal, by 0.93 eV, which would lower the zero-phonon line by as much. In our tests in GaN, this method's emission peaks were 0.15 to 0.9 eV too low.", "Much of the conduction-band bottom lies on La, whose 4f levels r²SCAN misplaces, so the defect's levels are less sure than usual.", "At a charge of −2, but for the move of the conduction-band bottom to HSE06's, electrons are bound hardly more deeply than in the perfect crystal, if at all, and may lie on the host. So that charge isn't counted. Whether a charge more negative than 0 is stable isn't known, since that turns on an energy that this method can't give.", "These numbers aren't settled, and are only for information. With the Fermi level at the valence-band top, the formation energy came out at 6.70 eV at a charge of −1 and 10.69 eV at −2. Counted from the valence-band top, the runs put the level (0/−2) at 4.60 eV.", "O₂ is taken as no richer than at 1000 K and 1 bar, and all else is at 0 K. With the Fermi level less than 2.18 eV above the valence-band top its energy is below zero, so it would form until it had pushed the Fermi level back.", "HSE06 often makes so wide a gap too narrow, by a few tenths of an eV or, in the widest, by over 2 eV, so levels may lie further from one edge or both than is given, and one just inside the true gap may be missed. The edges' error also passes into the formation energies of charged states, and of those with a shallow or localised carrier."]}, "run_times": {"this_property": ["Our DFT code, r²SCAN single point (10 atoms, 4×4×4 k-mesh): 7 s on 4 vCPUs (AMD EPYC).", "Our DFT code, HSE06 single point with band energies (10 atoms, 3×3×3 k-mesh, bands at 1 k-point): 16 s on 16 vCPUs (AMD EPYC).", "Our DFT code, r²SCAN single point with band energies (10 atoms, 5×5×5 k-mesh, bands at 4 k-points): 10 s on 4 vCPUs (AMD EPYC).", "Our DFT code, r²SCAN DFPT Γ-point phonons, permittivity and Born charges with their ground state (10 atoms, 4×4×4 k-mesh, further k-points of its own for the field's response): 22 s on 16 vCPUs (AMD EPYC).", "pydefect, finite-size charge corrections, 15 runs: 2 to 3 s each on 4 vCPUs, summing to 34 s.", "Its runs, timed or not, include those on the perfect crystal, and any on an element, but not those behind its hull of competing phases."]}}